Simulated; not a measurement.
{"formula": "Sr2Cu(BO3)2", "space_group": "P2_1/c", "property": "lattice thermal conductivity", "of": {"temperature_K": 600}, "method": {"name": "the phonons' Boltzmann equation with three-phonon, four-phonon and isotope scattering but none by spins, and wave-like tunnelling between branches, on forces from r²SCAN", "program": "The DFT code, phono3py 4.13 and FourPhonon 1.3, with our own scripts for the force constants", "known_error": "In our test of r²SCAN near 300 K on 7 crystals with such strongly damped phonons, it was typically a factor of 1.4 from the measured value, and mostly too low. None of those was a metal or a magnet, or held hydrogen."}, "notes": ["The conductivity is a mean over directions, for the perfect lattice as it is at 0 K, whether or not that survives to this temperature.", "The force constants were fitted to the forces in 70 randomly displaced supercells, with Born charges found by perturbation theory with PBEsol+U, on the crystal as relaxed in that, with a U of 7 eV on Cu.", "The forces are those of the ferromagnetic state that was calculated, at 0 K. Heat that the spins carry is left out, and so is their scattering of phonons. That scattering would lower the lattice's part, above all where the spins are disordered. In our test at 300 K, MnF₂, MnO and MnTe, and NiO and Fe₂O₃ with a U, came out at 0.7 to 1.4 times their measured conductivities, but Cr₂O₃ at 3.4 times.", "The strongest bonds set the cubic forces' share, which says little of a loosely held atom.", "The carriers' medians are weighted by the heat that each mode carries, and that of the free path needn't be the product of the other two. These medians follow whichever modes still carry the heat, so more scattering can raise them.", "Branches are counted from the lowest at each wavevector.", "The phonons' mesh has 315 wavevectors, and a listed mode's share of the heat is that of all its equivalent wavevectors together. The modes nearest Γ also stand for the longer waves that the mesh misses, so their shares, and those of the lowest frequencies, depend on the mesh. The four-phonon rates are sampled at random, so the lifetime and share of a mode that is scattered mostly that way can be far off.", "Tunnelling between branches is in the conductivity, and is left out of the shares of the heat and of the medians.", "The grains' walls are taken to scatter every phonon. The values by axis within one grain have the bulk crystal's tunnelling.", "An element's sites are numbered in the order in which the structure lists them.", "The heat capacity and the diffusivity too are the vibrations' alone.", "Wavevectors q are in the reciprocal axes of the conventional cell.", "The remaining notes are on the crystal's structure and ground state.", "r²SCAN can choose the wrong magnetic order, or give one to a crystal that really has none."], "caution": "Some of these results are doubtful; see the notes after them.", "structure": {"cell": {"a": 5.727, "b": 8.822, "c": 6.011, "beta": 116.65}, "sites": [["Sr", "4e", 0.3287, 0.1047, 0.6614], ["Cu", "2a", 0, 0, 0], ["B", "4e", 0.1971, 0.7481, 0.3396], ["O", "4e", 0.0353, 0.1864, 0.1853], ["O", "4e", 0.2058, 0.5941, 0.8186], ["O", "4e", 0.4116, 0.6632, 0.3846]], "relaxed_in": "r²SCAN", "starting_structure": "a measured one from the Crystallography Open Database"}, "values": {"conductivity_W_per_m_K": 1.9, "conductivity_by_axis_W_per_m_K": {"a": 1.5, "b": 2.0, "c": 2.0}, "principal_conductivities_W_per_m_K": [1.5, 2.0, 2.2], "isotopically_pure_conductivity_W_per_m_K": 2.0, "conductivity_in_100_nm_grains_W_per_m_K": 1.6, "conductivity_by_axis_within_one_100_nm_grain_W_per_m_K": {"a": 1.3, "b": 1.8, "c": 1.7}, "frequency_below_which_heat_is_carried_in_100_nm_grains_cm-1": {"50%": 60, "90%": 189}, "percent_of_heat_by_the_lowest_three_branches_in_100_nm_grains": 66, "lattice_thermal_diffusivity_mm2_per_s": 0.66, "isochoric_heat_capacity_MJ_per_m3_K": 2.92, "heat_carriers": {"median_free_path_nm": 12, "median_speed_km_per_s": 2.6, "median_lifetime_ps": 4.0, "percent_of_heat_capacity_that_carries_half_the_heat": 0.69}, "frequency_below_which_heat_is_carried_cm-1": {"50%": 53, "90%": 164}, "percent_of_heat_by_frequency_cm-1": {"0 to 50": 45, "50 to 100": 34, "100 to 150": 9, "150 to 200": 4, "200 to 250": 1, "250 to 300": 1, "300 to 350": 0, "over 350": 5}, "percent_of_heat_by_branch": {"1": 23, "2": 28, "3": 20, "4": 6, "5": 3, "6": 1, "7 to 66": 18}, "modes_that_carry_the_most_heat": [{"branch": 3, "at": "q = (1/9, 0, 0)", "equivalent_wavevectors": 2, "frequency_cm-1": 37, "speed_km_per_s": 5.1, "lifetime_ps": 14, "percent_of_heat": 4.1}, {"branch": 2, "at": "q = (0, 1/5, 0)", "equivalent_wavevectors": 2, "frequency_cm-1": 27, "speed_km_per_s": 3.4, "lifetime_ps": 24, "percent_of_heat": 3.4}, {"branch": 2, "at": "q = (0, 0, 1/7)", "equivalent_wavevectors": 2, "frequency_cm-1": 30, "speed_km_per_s": 3.4, "lifetime_ps": 20, "percent_of_heat": 2.8}, {"branch": 1, "at": "q = (0, 0, 1/7)", "equivalent_wavevectors": 2, "frequency_cm-1": 21, "speed_km_per_s": 2.4, "lifetime_ps": 38, "percent_of_heat": 2.7}, {"branch": 3, "at": "q = (1/9, 0, −1/7)", "equivalent_wavevectors": 2, "frequency_cm-1": 39, "speed_km_per_s": 4.7, "lifetime_ps": 9.4, "percent_of_heat": 2.7}, {"branch": 2, "at": "q = (1/9, 1/5, 0)", "equivalent_wavevectors": 4, "frequency_cm-1": 33, "speed_km_per_s": 3.2, "lifetime_ps": 10, "percent_of_heat": 2.1}, {"branch": 3, "at": "q = (0, 0, 1/7)", "equivalent_wavevectors": 2, "frequency_cm-1": 52, "speed_km_per_s": 5.7, "lifetime_ps": 4.9, "percent_of_heat": 2.0}, {"branch": 2, "at": "q = (1/9, 0, 0)", "equivalent_wavevectors": 2, "frequency_cm-1": 21, "speed_km_per_s": 3.0, "lifetime_ps": 17, "percent_of_heat": 1.7}], "heat_capacity_weighted_anharmonic_linewidth_percent_of_frequency": 5.1, "cubic_forces_at_classical_thermal_displacements_percent_of_harmonic": 21, "four_phonon_percent_of_heat_carrying_phonons_scattering": 18, "tunnelling_percent_of_conductivity": 23}, "ground_state": {"method": "r²SCAN", "program": "dft", "energy_above_hull_meV_per_atom": 0, "magnetic_order": "ferromagnetic", "kind_of_order_is_decided_in_this_method": false}, "notes_on_the_results": {"notes": ["The direction of the lowest principal value lies 6° from a.", "The conductivity would be 18% higher without four-phonon scattering, and unchanged in the relaxation-time approximation.", "Our own correction for the longest sound waves, which phono3py's mesh samples poorly, gives 12% of the conductivity.", "Tunnelling isn't calculated again for the mean values without four-phonon scattering, with one isotope of each element and in grains, but is held at 0.45 W/(m K).", "By the fitted force constants, the lowest optical mode at Γ is 77 cm⁻¹, moving the atoms mostly along a, with 46% of its kinetic energy on Sr and 45% on O (20% on O1 and 19% on O3); and the lowest mode of the waves that double the cell, at q = (0, 1/2, 0), is 41 cm⁻¹, moving the atoms mostly along a, with 51% of its kinetic energy on Sr, 31% on O (12% on O1 and 12% on O3) and 11% on Cu.", "At 600 K its phonons are strongly damped. Heat then also shifts their frequencies, which is left out, and can change the value by a third or more.", "A separate calculation of its harmonic spectrum, by frozen waves, found no imaginary mode at its own wavevectors.", "The remaining notes are on the crystal's structure and ground state.", "The magnetic order is undecided, since the lowest states are too close to rank with confidence.", "The gap depends on the order: in r²SCAN and on the same k-points, another state, with opposed spins and no net moment, has a gap that is 0.13 eV wider.", "Without a U, the gap in r²SCAN of a compound with moments on an open d shell can be several times too narrow."]}, "run_times": {"this_property": ["Drawing of randomly displaced supercells: 2 s on 4 vCPUs (Intel Xeon).", "r²SCAN single point, 74 runs (spin-polarised): from 21 s (66 atoms, 2×2×2 k-mesh) to 88 s (110 atoms, 12 k-points) on 16 vCPUs (AMD EPYC), summing to 48 min.", "PBEsol+U single point, 4 runs (22 atoms, spin-polarised): from 11 s (24 k-points, light settings) to 15 s (40 k-points) on 4 vCPUs (AMD EPYC), summing to 52 s.", "PBEsol+U single point (22 atoms, 144 k-points, spin-polarised): 15 s on 16 vCPUs (AMD EPYC).", "PBEsol+U search for the lowest filling of the orbitals, 2 runs (22 atoms, 12 k-points, spin-polarised, light settings): 9 to 42 s each on 4 vCPUs (AMD EPYC).", "PBEsol+U relaxation (22 atoms, 40 k-points, spin-polarised, 6 steps): 17 s on 16 vCPUs (AMD EPYC).", "PBEsol+U single point with band energies, 3 runs (22 atoms, 144 k-points, spin-polarised): from 16 s (bands at 20 k-points) to 28 s (bands at 94 k-points) on 16 vCPUs (AMD EPYC), summing to 61 s.", "PBEsol+U DFPT permittivity and Born charges with their ground state (22 atoms, 60 k-points, 240-point k-mesh for the field's response in a reduced basis, spin-polarised): 3.9 min on 16 vCPUs (AMD EPYC).", "phono3py and FourPhonon, phonon Boltzmann transport with three-phonon scattering and randomly sampled four-phonon processes, after a fit of force constants to given forces (22 atoms, 315 three-phonon q-points): 7.9 min on 16 vCPUs (AMD EPYC).", "Together these used 16 vCPU-hours."]}}